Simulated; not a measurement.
{"material": "amorphous Al₇₃Mg₂₇ oxide", "family": "silicate glasses and oxynitrides", "design": {"base": "Al", "second": "Mg", "second_percent": 27, "third": null, "third_percent": 0, "fourth": null, "fourth_percent": 0, "nitrogen": 0}, "nominal_atomic_percent": {"Al": 30.87, "Mg": 11.42, "O": 57.72}, "method": "One cell of this glass, which learned potentials quenched from the melt and DFT then relaxed. One cell's values scatter about the glass's. Springs kept the hot anions from pairing. So fast a quench leaves more disorder than a real glass has, and the composition may really crystallise or unmix. VASP then calculated the cells in r²SCAN+rVV10 at one k-point, without spin. A cell counts as relaxed if no force is over 0.15 eV/Å. A learned potential proposes how the ions follow a strain or a field, and directions in which it slides are pinned. That can leave one cell's modulus a fifth too high. The moduli are Voigt's averages, an upper bound. Neighbours are counted within 1.32 times the cation's usual distance to its three nearest anions, and their means are over the cations. The mean bond length averages each kind of bond's median. The formation energy is from the elements' crystals and molecules, whose runs had their own cutoff and k-meshes, with no correction. The electrons' responses are plain r²SCAN's. The spectrum is of independent electrons on a finer mesh, with the empty bands raised by HSE06's shift. Tauc's line is fitted where α is 30,000 to 200,000 per cm, and no gap is given where it ends well below the cells' lowest transitions. The index is at 633 nm, from ε∞ in a finite field, with that spectrum's dispersion.", "check_against_measurements": {"summary": "Against measurements on dense films and bulk glasses of oxides and oxynitrides, this method's mean error, and its root-mean-square error in a change, were: density 1% low and 5% (45 cases); Young's modulus 18% low and 21% (29 cases); index 1% high and 3% (34 cases); dielectric constant κ 3% low and 37% (76 cases); Tauc gap 13% low and 23% (31 cases, and 1 with no value). Over amorphous materials of all sorts, they were 1% high and 2% for 50 bond lengths, and 1% high and 13% for 53 coordination numbers. No formation energy or thermal conductivity was compared.", "properties": {"density": {"bar": "met", "least_change_taken_as_resolved": "12%"}, "Young's modulus": {"bar": "missed, with an error in a change of 21% (23% among films), against a bar of 11% and 64% for predicting no change", "least_change_taken_as_resolved": "26%"}, "refractive index": {"bar": "missed, with an error in a change of 4.1% among films, against a bar of 3.5% and 19% for predicting no change", "least_change_taken_as_resolved": "7%"}, "dielectric constant κ": {"bar": "missed, with an error in a change of 37% (45% among films), against a bar of 15% and 90% for predicting no change", "least_change_taken_as_resolved": "57%"}, "Tauc gap": {"bar": "missed, with an error in a change of 23%, against a bar of 9% and 39% for predicting no change", "least_change_taken_as_resolved": "26%"}, "mean bond length": {"bar": "missed, with an error in a change of 2.7% among films, against a bar of 2% and 22% for predicting no change", "least_change_taken_as_resolved": "4%"}, "mean coordination number": {"bar": "missed, with an error in a change of 13% (15% among films), against a bar of 10% and 69% for predicting no change", "least_change_taken_as_resolved": "17%"}}}, "atoms_in_the_cell": {"Al": 30, "Mg": 11, "O": 56}, "density_g_per_cm3": 2.85, "youngs_modulus_gpa": 131.807, "mean_coordination": 4.244, "mean_bond_length_angstrom": 1.841, "formation_energy_ev_per_atom": -3.158, "bulk_modulus_gpa": 102.659, "shear_modulus_gpa": 51.246, "failures": [], "structure_from_the_learned_potential": {"cubic_cell_side_angstrom": 10.476, "positions_angstrom": {"Al": [[6.319, 3.086, 7.375], [6.448, 2.03, 0.089], [8.378, 6.784, 1.286], [4.457, 9.984, 10.345], [1.601, 6.859, 6.013], [10.279, 6.026, 8.855], [2.803, 2.375, 4.043], [2.624, 5.061, 9.836], [3.67, 7.87, 2.277], [9.417, 8.954, 9.028], [7.601, 4.737, 9.651], [7.538, 8.372, 3.634], [6.195, 6.949, 5.728], [0.662, 1.537, 2.167], [8.914, 0.155, 3.734], [4.745, 9.564, 4.493], [7.363, 9.592, 0.834], [9.355, 3.07, 7.793], [8.652, 8.604, 6.469], [4.055, 8.616, 7.32], [0.748, 6.79, 2.977], [4.935, 1.303, 5.884], [7.754, 3.158, 4.839], [1.538, 0.328, 9.712], [1.577, 4.454, 7.075], [5.066, 5.83, 8.284], [0.163, 3.876, 3.803], [1.204, 9.581, 7.04], [9.313, 1.215, 10.288], [8.414, 3.482, 1.898]], "Mg": [[3.08, 4.969, 2.43], [6.326, 10.238, 8.262], [8.98, 5.385, 6.207], [6.161, 5.491, 3.087], [1.439, 9.452, 3.916], [0.772, 7.68, 0.385], [5.356, 7.022, 0.262], [1.448, 1.669, 6.312], [3.37, 2.287, 0.945], [5.554, 2.426, 3.207], [4.384, 4.302, 5.519]], "O": [[2.006, 7.499, 1.938], [5.064, 7.184, 7.06], [10.064, 3.014, 2.333], [9.338, 7.27, 9.637], [5.147, 4.379, 7.372], [7.919, 9.283, 7.908], [10.472, 0.097, 2.922], [8.156, 4.98, 0.873], [2.438, 4.056, 8.459], [6.193, 0.218, 10.352], [1.151, 2.666, 4.504], [8.104, 2.098, 0.806], [8.785, 10.02, 10.389], [7.676, 9.814, 2.57], [4.53, 9.905, 6.211], [5.771, 1.413, 7.482], [6.77, 3.199, 9.253], [9.963, 7.22, 1.851], [10.197, 8.673, 7.317], [9.156, 4.635, 8.746], [0.512, 1.335, 0.365], [6.04, 8.348, 4.571], [2.388, 1.568, 2.513], [6.002, 2.795, 5.404], [7.627, 6.796, 2.936], [7.135, 7.893, 0.643], [4.58, 6.334, 2.164], [9.17, 4.391, 4.582], [1.158, 6.031, 9.897], [2.833, 4.101, 0.769], [4.526, 8.748, 1.049], [3.356, 2.131, 5.743], [3.946, 3.636, 3.594], [5.776, 5.534, 4.922], [5.075, 0.741, 4.117], [8.409, 1.613, 4.411], [2.373, 8.184, 6.962], [5.273, 2.343, 1.267], [1.602, 0.529, 7.99], [9.158, 1.635, 8.655], [0.874, 7.551, 4.565], [0.354, 3.222, 6.92], [7.914, 7.007, 6.202], [7.13, 3.656, 3.093], [1.189, 10.384, 5.523], [4.669, 9.236, 8.802], [6.484, 5.98, 9.31], [0.7, 9.255, 9.721], [3.135, 0.607, 10.389], [3.396, 8.861, 3.7], [3.922, 6.241, 9.535], [1.201, 5.142, 3.194], [2.544, 5.362, 5.898], [0.347, 5.948, 7.099], [8.665, 9.186, 4.793], [7.993, 3.539, 6.72]]}}, "structure_relaxed_by_dft": {"cubic_cell_side_angstrom": 10.475, "positions_angstrom": {"Al": [[6.318, 3.083, 7.373], [6.45, 2.031, 0.086], [8.369, 6.782, 1.275], [4.458, 9.989, 10.35], [1.597, 6.861, 6.016], [10.279, 6.024, 8.862], [2.808, 2.364, 4.047], [2.62, 5.058, 9.84], [3.666, 7.87, 2.282], [9.415, 8.95, 9.024], [7.602, 4.738, 9.644], [7.541, 8.368, 3.629], [6.19, 6.946, 5.725], [0.662, 1.539, 2.162], [8.916, 0.152, 3.734], [4.751, 9.563, 4.498], [7.361, 9.591, 0.833], [9.356, 3.064, 7.794], [8.653, 8.603, 6.464], [4.057, 8.611, 7.328], [0.738, 6.794, 2.976], [4.937, 1.302, 5.888], [7.757, 3.158, 4.842], [1.54, 0.334, 9.706], [1.58, 4.456, 7.075], [5.059, 5.829, 8.284], [0.166, 3.881, 3.805], [1.207, 9.585, 7.024], [9.311, 1.209, 10.286], [8.415, 3.482, 1.894]], "Mg": [[3.08, 4.957, 2.435], [6.325, 10.232, 8.256], [8.978, 5.386, 6.213], [6.156, 5.487, 3.08], [1.444, 9.448, 3.897], [0.759, 7.687, 0.387], [5.349, 7.032, 0.253], [1.446, 1.67, 6.306], [3.377, 2.29, 0.946], [5.562, 2.424, 3.213], [4.383, 4.299, 5.518]], "O": [[1.99, 7.535, 1.948], [5.062, 7.18, 7.062], [10.065, 3.015, 2.334], [9.335, 7.268, 9.641], [5.152, 4.38, 7.371], [7.915, 9.272, 7.907], [10.469, 0.096, 2.913], [8.149, 4.975, 0.869], [2.441, 4.057, 8.458], [6.192, 0.218, 10.356], [1.159, 2.676, 4.505], [8.104, 2.091, 0.806], [8.78, 10.014, 10.384], [7.677, 9.818, 2.567], [4.544, 9.9, 6.221], [5.77, 1.411, 7.485], [6.773, 3.198, 9.251], [9.951, 7.216, 1.85], [10.201, 8.68, 7.31], [9.159, 4.629, 8.745], [0.511, 1.334, 0.364], [6.049, 8.351, 4.578], [2.388, 1.563, 2.513], [6.006, 2.797, 5.406], [7.617, 6.791, 2.929], [7.125, 7.894, 0.641], [4.566, 6.331, 2.163], [9.172, 4.388, 4.591], [1.158, 6.034, 9.906], [2.838, 4.099, 0.773], [4.519, 8.751, 1.056], [3.357, 2.132, 5.749], [3.95, 3.626, 3.594], [5.76, 5.537, 4.91], [5.069, 0.744, 4.119], [8.408, 1.608, 4.421], [2.375, 8.186, 6.959], [5.28, 2.35, 1.271], [1.602, 0.532, 7.981], [9.164, 1.623, 8.649], [0.873, 7.55, 4.567], [0.353, 3.226, 6.918], [7.91, 7.005, 6.196], [7.136, 3.656, 3.096], [1.199, 10.386, 5.504], [4.67, 9.228, 8.812], [6.477, 5.978, 9.312], [0.698, 9.26, 9.72], [3.138, 0.616, 10.379], [3.401, 8.848, 3.714], [3.915, 6.241, 9.533], [1.202, 5.147, 3.189], [2.546, 5.366, 5.9], [0.351, 5.951, 7.105], [8.668, 9.18, 4.788], [7.992, 3.537, 6.723]]}}, "run_times": ["melt and quench on the learned potential PET-MAD-S 1.6 (with VASP's single points, to correct its pressure), 6 runs (97 to 99 atoms): 4,698 to 5,526 s each on 4 vCPUs (AMD EPYC).", "r²SCAN+rVV10 relaxation in VASP, 6 runs (97 to 99 atoms): 175 to 290 s each on 16 vCPUs (AMD EPYC).", "r²SCAN response to a field in VASP, 4 runs (97 atoms): 629 to 926 s each on 16 vCPUs (AMD EPYC).", "r²SCAN+rVV10 force constants in VASP, 4 runs (97 atoms): 505 to 742 s each on 16 vCPUs (AMD EPYC).", "r²SCAN+rVV10 elastic constants in VASP, 6 runs (97 to 99 atoms): 502 to 2,207 s each on 16 vCPUs (AMD EPYC).", "HSE06 levels in VASP, 4 runs (97 atoms): 122 to 129 s each on 16 vCPUs (AMD EPYC).", "r²SCAN optical spectrum in VASP, 4 runs (97 atoms): 260 to 531 s each on 16 vCPUs (AMD EPYC, Intel Xeon)."]}